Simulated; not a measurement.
{"material": "amorphous Y₂O₃", "defect": "Sc in place of Y", "method": "These results are calculated by density functional theory, in the hybrid HSE06 unless a key names another functional. The film is modelled by 6 periodic cells, with no surface, which were chosen from 12 for a low energy and a wide gap. First the learned potential PET-MAD-S 1.6 quenched them from the melt at about 600 K/ps, with springs to keep hot anions from pairing. r²SCAN then aged each by keeping whichever of over 100 local disturbances lowered it, and r²SCAN+rVV10 relaxed it to zero stress. Plain r²SCAN then relaxed its atoms once more. Each site is a random Y atom of a cell. The film only relaxes about the defect, and isn't melted or annealed with it, so an impurity that was there during growth may be bonded otherwise. Our plane-wave PAW DFT code relaxed each charge at fixed volume and spin, first in r²SCAN (500 eV) from distorted starts and from the neighbouring charges' structures, and then in HSE06 (450 eV) from the best of those, at the k-point (¼, ¼, ¼), with Γ too for the band edges. Spin–orbit coupling and zero-point motion are left out. Charged cells have Kumagai and Oba's correction, and vertical levels that of Gake et al., both in our own code, with the film's dielectric constants from perturbation theory in r²SCAN, at Γ in one to three of its cells.", "known_error": "In our tests, mostly on vacancies, H and main-group guests in oxides and nitrides, a site's thermodynamic level in HSE06 moved by 0.05 eV in VASP at the same structures (root mean square), by 0.2 in a cell four times as large, and by 0.2 with 60% more starts, which moved a mean of six sites by 0.1. Most hardly moved, and a few by 1 eV or more. Those starts moved HSE06's vertical levels by 0.4 eV, and formation energies in both HSE06 and r²SCAN by 0.2, apart from two sites in Si₃N₄. Where we compared them, HSE06's gaps of such cells lay from about 1.5 eV under measured ones (SiO₂ and AlN) to about 1 over (Nb₂O₅), so whether a level near an edge is in a real film's gap isn't settled.", "check_against_measurements": "In HSE06, eleven vertical levels in amorphous oxides were 0.9 eV from measured absorption, photoemission and detrapping energies (root mean square), which misses our bar of 0.6, though an absorption also has the attraction that these leave out. The error in a change was 1.2 eV, against 2.1 for predicting none. HSE06's thermodynamic levels in two silicate glasses failed against redox potentials in melts: under 80% of pairs were in order, and changes were worse than predicting none. A melt compensates each charge and these cells don't, and the errors follow the defect's charge, by about 1 eV for each unit.", "definitions": "A level is the Fermi level at which two relaxed charges are equal in energy, whatever barrier lies between them. A vertical level keeps the atoms of its first charge, and has no attraction between electron and hole. Each method's edges are its own highest filled and lowest empty levels of the same cell with nothing added. They can be tail states, and they and the film's own traps can lie on the miscoordinated atoms that a fast quench leaves. U is the level at which a charge gains an electron less that at which it loses one. It is given only at sites where every carrier is on or beside the defect, and the spin on the Sc changes in both steps with no bond between anions made or broken, so its mean needn't be the difference of the mean levels. A carrier counts as spread if under about half of it lies in a sphere of 15 atoms' volume. So small a cell can't hold a shallow, hydrogen-like state. A state with no unpaired electron is spin-restricted. Each method has its own state of each charge, which is the lowest that it found, except that one with a spread carrier has to be 0.7 eV lower to count, and one with a carrier trapped elsewhere 0.5 eV. Charges that weren't tried can be lower, as the film itself can trap further carriers. A bond is any contact within 0.45 Å of the covalent radii's sum that no third atom bridges at over 80°. Formation energies have the Fermi level at the method's own valence edge, and exchange atoms with hcp Sc and hcp Y. They leave out what the glass itself gained, where undoing the defect shows a gain. If the Sc held all the change, its formal valence would be the charge plus 3.", "charges_tried": ["+1", "0", "−1"], "sites": 6, "levels": [{"charges": "+1/0", "above_valence_edge_in_hse06_ev": {"mean": 0.77, "standard_deviation": 0.17, "sites": 6}, "below_conduction_edge_in_hse06_ev": {"mean": 4.43, "standard_deviation": 0.23, "sites": 6}, "above_valence_edge_by_site_in_hse06_ev": [0.64, 0.79, 0.75, 0.89, 0.54, 1.01], "above_valence_edge_where_all_carriers_are_on_or_beside_the_defect_in_hse06_ev": {"mean": 0.64, "standard_deviation": 0.1, "sites": 3}, "above_valence_edge_in_r2scan_ev": {"mean": 0.12, "standard_deviation": 0.13, "sites": 6}, "notes_on_hse06": ["At 3 of the 6 sites the spin changes on the atoms beside the Sc, and hardly on the Sc itself.", "At 3 of the 6 sites a carrier lies mainly on the film's atoms beyond the defect's first neighbours at charge +1, in a trap that the film has anyway or that the defect made."]}, {"charges": "0/−1", "above_valence_edge_in_hse06_ev": {"mean": 4.82, "standard_deviation": 0.27, "sites": 6}, "below_conduction_edge_in_hse06_ev": {"mean": 0.37, "standard_deviation": 0.24, "sites": 6}, "above_valence_edge_by_site_in_hse06_ev": [4.68, 4.88, 5.27, 4.77, 4.46, 4.87], "above_valence_edge_where_all_carriers_are_on_or_beside_the_defect_in_hse06_ev": {"mean": 5.07, "standard_deviation": 0.28, "sites": 2}, "above_valence_edge_in_r2scan_ev": {"mean": 3.94, "standard_deviation": 0.19, "sites": 6}, "notes_on_hse06": ["At 4 of the 6 sites a carrier lies mainly on the film's atoms beyond the defect's first neighbours at charge −1, in a trap that the film has anyway or that the defect made."]}], "vertical_levels": [{"from_charge": "+1", "to_charge": "0", "above_valence_edge_in_hse06_ev": {"mean": 2.46, "standard_deviation": 0.33, "sites": 3}, "below_conduction_edge_in_hse06_ev": {"mean": 2.78, "standard_deviation": 0.32, "sites": 3}, "above_valence_edge_by_site_in_hse06_ev": [2.8, null, 2.15, null, 2.43, null], "notes_on_hse06": ["At 3 of the 6 sites there is no value, as a carrier lay away from the defect, the orbital nearest the gap wasn't the defect's, the changed state wasn't found on it, or a calculation failed. The mean leaves such sites out."]}], "states_in_hse06": [{"charge": "+1", "sites_by_where_its_carriers_lie": {"on or beside the defect": 3, "some trapped elsewhere in the film": 3}, "sites_where_it_is_the_lowest_of_the_charges_tried_somewhere_in_the_gap": 6, "sites_by_unpaired_electrons": {"1": 6}, "sites_by_element_with_most_spin": {"O": 6}, "the_guests_spin_and_bonds_are_of": "the 3 of these sites with no carrier elsewhere", "spin_on_the_added_Sc_where_the_state_has_unpaired_electrons": {"mean": -0.02, "standard_deviation": 0.01, "sites": 3}, "bonds_of_the_added_Sc": {"O": {"mean_number": 5.3, "mean_length_angstrom": 2.11}}, "formation_energy_in_r2scan_ev": {"mean": 0.03, "standard_deviation": 0.14, "sites": 6}}, {"charge": "0", "sites_where_it_is_the_lowest_of_the_charges_tried_somewhere_in_the_gap": 6, "sites_by_unpaired_electrons": {"0": 6}, "bonds_of_the_added_Sc": {"O": {"mean_number": 5.5, "mean_length_angstrom": 2.16}}, "formation_energy_in_r2scan_ev": {"mean": 0.15, "standard_deviation": 0.14, "sites": 6}}, {"charge": "−1", "sites_by_where_its_carriers_lie": {"some trapped elsewhere in the film": 4, "on or beside the defect": 2}, "sites_where_it_is_the_lowest_of_the_charges_tried_somewhere_in_the_gap": 6, "sites_by_unpaired_electrons": {"1": 6}, "sites_by_element_with_most_spin": {"Y": 5, "Sc": 1}, "the_guests_spin_and_bonds_are_of": "the 2 of these sites with no carrier elsewhere", "spin_on_the_added_Sc_where_the_state_has_unpaired_electrons": {"mean": 0.2, "standard_deviation": 0.06, "sites": 2}, "bonds_of_the_added_Sc": {"O": {"mean_number": 5.0, "mean_length_angstrom": 2.15}}, "formation_energy_in_r2scan_ev": {"mean": 4.09, "standard_deviation": 0.24, "sites": 6}}], "film": {"cells": 6, "atoms_in_a_cell": {"O": 63, "Y": 42}, "atoms_of_all_its_cells_by_number_of_bonds_in_r2scan": {"O": {"3": 35, "4": 296, "5": 45, "6": 2}, "Y": {"5": 39, "6": 160, "7": 53}}, "density_in_r2scan_rvv10_g_per_cm3": 5.09, "static_dielectric_constant_in_r2scan": 17.94, "electronic_dielectric_constant_in_r2scan": 3.91, "gap_in_hse06_ev": 5.2, "gap_in_r2scan_ev": 4.19, "cells_found_to_trap_one_hole_stably_with_nothing_added_in_hse06": "6 of 6", "level_of_that_hole_above_valence_edge_in_hse06_ev": {"mean": 0.88, "standard_deviation": 0.12, "sites": 6}, "cells_found_to_trap_one_electron_stably_with_nothing_added_in_hse06": "6 of 6", "level_of_that_electron_above_valence_edge_in_hse06_ev": {"mean": 4.74, "standard_deviation": 0.13, "sites": 6}}, "run_times": ["a batch of r²SCAN relaxations in our DFT code, 72 runs (105 atoms): 16 to 972 s each on 16 vCPUs (AMD EPYC).", "a batch of r²SCAN single points in our DFT code, 6 runs (105 atoms): 10 to 14 s each on 16 vCPUs (AMD EPYC).", "a batch of HSE06 relaxations in our DFT code, 34 runs (105 atoms): 85 to 3,013 s each on 16 vCPUs (AMD EPYC, Intel Xeon).", "a batch of HSE06 single points in our DFT code, 9 runs (105 atoms): 34 to 155 s each on 16 vCPUs (AMD EPYC)."]}